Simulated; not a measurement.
{"formula": "CuInZrSe2S", "space_group": "Cmcm", "property": "refractive index and optical absorption", "method": {"name": "r²SCAN by independent particles, moved to HSE06's gap, without excitons, local fields, phonons or spin–orbit coupling", "program": "dft", "known_error": "In our tests on 54 crystals with direct gaps over 1.2 eV, it missed the refractive index measured below the gap by 3% on average, while Abbe numbers were about a quarter too high, and absorption near the edge was often only half the measured."}, "notes": ["The onsets share the error of HSE06's gap. In our tests on nine compounds of Cu with an early transition metal, HSE06 was usually too wide, by 0.3 eV on average, and in two such oxides of Ag it was within 0.25.", "The remaining notes are on the crystal's structure and ground state.", "r²SCAN puts Cu's and Ag's filled d levels too high, so such a compound's gap is typically 0.6 to 1.1 eV too narrow, and can close."], "caution": "Some of these results are doubtful; see the notes after them.", "structure": {"cell": {"a": 3.806, "b": 14.279, "c": 9.879}, "sites": [["Cu", "4c", 0, 0.4661, 0.25], ["In", "4c", 0, 0.7334, 0.25], ["Zr", "4a", 0, 0, 0], ["Se", "8f", 0, 0.3688, 0.0506], ["S", "4c", 0, 0.0593, 0.25]], "relaxed_in": "r²SCAN", "starting_structure": "a calculated one from the Open Quantum Materials Database"}, "values": {"refractive_index_at_long_wavelengths": 3.54, "electronic_permittivity": 12.5, "refractive_index_at_589_nm": 4.24, "refractive_index_at_589_nm_by_polarisation": {"along a": 4.01, "along b": 3.72, "along c": 4.9}, "birefringence_at_long_wavelengths": 0.152, "birefringence_at_589_nm": 1.184, "abbe_number": null, "onset_of_direct_absorption_at_1_per_μm_eV": 1.06, "onset_above_band_gap_eV": 0.26, "onset_of_direct_absorption_at_10_per_μm_eV": 1.39, "direct_absorption_at_589_nm_per_μm": 13, "efficiency_of_an_ideal_solar_cell_0.5_μm_thick_by_direct_absorption_percent": 22.8}, "ground_state": {"method": "r²SCAN", "program": "dft", "energy_above_hull_meV_per_atom": 48, "magnetic_order": "none"}, "notes_on_the_results": {"notes": ["Every transition is moved up by 0.37 eV, which makes the least direct gap 0.79 eV, as in HSE06. That is also its band gap.", "The transition across r²SCAN's least direct gap, at Γ, is weak: its Kane energy 2|p|²/m is 0.44 eV, as a mean over polarisations (0.00 along a, 0.00 along b and 1.3 along c). The first transition at that point whose mean Kane energy is 1 eV or more lies 0.94 eV higher.", "Some polarisation reaches 1 per μm at 0.83 eV, and at 1.24 eV all of them do, a spread of 0.40 eV. By axis, it is first reached at 1.24 eV along a, 1.06 eV along b and 0.83 eV along c.", "Up to 8 eV, the mean ε₂, smoothed, has peaks of 5.0 at 1.5 eV, 16 at 2.8 eV and 12 at 4.3 eV.", "Light of 589 nm lies above the direct gap, so the index there is the real part of a complex one, which we haven't tested and which can change fast with the wavelength. The mean index rises by 0.4110 from 656 to 486 nm, for an Abbe number of 7.9, which doesn't count, since the crystal absorbs at or near those wavelengths.", "Sunlight (AM1.5G) offers 54.8 mA/cm² above the band gap of 0.79 eV, of which a film 500 nm thick on a mirror, with no reflection at its front, absorbs 48.6. With only the radiative loss of a perfect absorber with that gap, a film's efficiency would be 22.8%."]}, "run_times": {"this_property": ["HSE06 single point with band energies (12 atoms, 81 k-points, bands at 5 k-points): 48 s on 16 vCPUs (AMD EPYC).", "HSE06 single point (12 atoms, 81 k-points): 2.4 min on 16 vCPUs (AMD EPYC).", "r²SCAN single point with independent-particle optics, 2 runs (12 atoms, 120 k-points): 27 s (1 k-point for the optics, 26 empty bands) and 10 min (61 empty bands) on 4 vCPUs (AMD EPYC).", "Together these used 93 vCPU-minutes."]}}